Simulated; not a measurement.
{"formula": "Mg3ZnSe4", "space_group": "P-43m", "property": "spin–orbit splittings at the band edges", "method": {"name": "r²SCAN with spin–orbit coupling", "program": "dft", "known_error": "In our tests on 11 semiconductors with no atom heavier than tellurium, r²SCAN's split-off energies were typically 5% under the measured ones (in Carrier and Wei, arXiv:cond-mat/0403409), while its gaps are usually too narrow, and its spin splittings have had only one test against measurement (Sakano et al., arXiv:1205.3005)."}, "notes": ["The bands, and so the gap, were made self-consistent with spin–orbit coupling, with no atom moved.", "The remaining notes are on the crystal's structure and ground state.", "The gap in r²SCAN+rVV10 is typically 20 to 30% too narrow, by our tests."], "values": {"r²SCAN_gap_without_the_coupling_eV": 2.85, "r²SCAN_gap_with_the_coupling_eV": 2.73, "valence_top_at": "Γ", "conduction_bottom_at": "Γ", "valence_split_off_energy_eV": 0.37, "valence_spin_splitting_meV": 0, "conduction_spin_splitting_meV": 0, "conduction_spin_splitting_coefficient_α_eV_Å": "under 0.05"}, "structure": {"cell": {"a": 5.856}, "sites": [["Mg", "3c", 0, 0.5, 0.5], ["Zn", "1a", 0, 0, 0], ["Se", "4e", 0.2436, 0.2436, 0.2436]], "relaxed_in": "r²SCAN+rVV10", "starting_structure": "a calculated one from the Alexandria database"}, "ground_state": {"method": "r²SCAN+rVV10", "program": "dft", "energy_above_hull_meV_per_atom": 31, "magnetic_order": "none"}, "notes_on_the_results": {"notes": ["Without the coupling, the valence edge at Γ is a threefold level. With it, the edge there is fourfold, counting spins, and a twofold level lies 375 meV lower, which is the split-off energy.", "Without the coupling, the conduction edge isn't a threefold level that lies clear of the other bands, so it gets no split-off energy.", "Spins at the valence edge: the band's two branches lie within 1 meV of each other. At Γ the level is fourfold, or nearly, so no one Rashba coefficient describes it.", "Spins at the conduction edge: the band's two branches lie within 1 meV of each other. Near Γ they have no splitting that is linear in k, or one with a coefficient under 0.05 eV Å."]}, "run_times": {"this_property": ["r²SCAN single point, 2 runs (8 atoms): 3 s (54 k-points) and 5 s (256 k-points) on 4 vCPUs (AMD EPYC).", "r²SCAN single point with band energies, 2 runs (8 atoms, 54 k-points): 4 s (bands at 2 k-points) and 7 s (bands at 19 k-points) on 4 vCPUs (AMD EPYC).", "r²SCAN+SOC single point with band energies (8 atoms, 54 k-points, with a search for the band edges): 37 s on 16 vCPUs (AMD EPYC).", "Together these used 11 vCPU-minutes."]}}